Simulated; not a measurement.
{"formula": "InGa3As4", "space_group": "P-43m", "property": "point defect", "of": {"defect": "Mg on In's site"}, "method": {"name": "DD-RSH-CAM supercell at one k-point, with the atoms held where r²SCAN+rVV10 left them after a search in PBEsol, and corrected for its size", "program": "VASP 6.6.1, with our DFT code for the band gap and the permittivities, and pydefect 0.10.1 for the correction", "known_error": "Four deep acceptors' levels were 0.4 to 1.2 eV deeper than measured."}, "notes": ["Charges from +1 to −1 were calculated, in a supercell of 48 atoms whose images lie 10.0 Å apart. There, at one mean-value k-point, away from Γ, VASP relaxed six defect structures with PBEsol, and then, with r²SCAN+rVV10, the best at each charge that the defect held. A relaxation stops, often at its first step in the second functional, once it is predicted to gain under 4 meV more in the first or 8 meV in the second, and that gain is counted. One that runs out of steps may have up to 50 meV left. The size correction (after Kumagai and Oba) uses a static permittivity of 14.3.", "Only the nearest neighbours are listed, so longer bonds may be left out.", "A shallow level's depth isn't the hybrid's own, since the model takes its mass and permittivity from the study in r²SCAN."], "caution": "Some of these results are doubtful; see the notes after them.", "structure": {"cell": {"a": 5.757}, "sites": [["In", "1a", 0, 0, 0], ["Ga", "3c", 0, 0.5, 0.5], ["As", "4e", 0.2596, 0.2596, 0.2596]], "relaxed_in": "r²SCAN+rVV10", "starting_structure": "an ordered model of a disordered alloy, made by putting other elements into a structure from the Materials Project or the Crystallography Open Database and relaxing it with the learned potential PET-OMat"}, "values": {"host_band_gap_eV": 1.14, "stable_charges": [0, -1], "transition_levels": [{"charges": "0/-1", "above_valence_band_eV": 0.03, "below_conduction_band_eV": 1.11, "kind": "shallow acceptor"}]}, "ground_state": {"method": "r²SCAN+rVV10", "program": "our DFT code", "energy_above_hull_meV_per_atom": 20, "magnetic_order": "none"}, "notes_on_the_results": {"notes": ["VASP then ran DD-RSH-CAM on two of the defect's structures and on the perfect cell, with the atoms held. Those are the states that were stable in r²SCAN or might become so, and the hybrid hasn't tested any other charge. The valence-band top is the perfect cell's highest level, moved by r²SCAN's step from its k-point to the true top, and the gap of 1.1 eV is DD-RSH-CAM's by our DFT code. DD-RSH-CAM's share of exact exchange falls from 100% at short range to 8% at long range, which is the inverse of the crystal's electronic permittivity, and is half way between at 0.4 Å.", "As the Fermi level rises through the gap, the defect's charge goes from 0 to −1. (0/−1) is shallow: no deeper state of its hole was found, and a hydrogen-like model with a calculated band mass of 0.43 free-electron masses binds it by roughly 0.029 eV. No positive state was found to be stable in the gap.", "Counting from the valence-band top, the study from r²SCAN+rVV10's energies, in HSE06's gap of 1.0 eV, has (0/−1) shallow, about 0.029 eV from the valence-band top by a hydrogen-like model.", "At a charge of −1, it has 4 As at 2.52 Å, where In had 4 As at 2.59 Å.", "In DD-RSH-CAM some of the charge is in a band at a charge of 0, so that state is left out.", "These further numbers aren't settled. A state at a charge of 0 isn't counted, since some of the charge is in a band. If it is counted, then by DD-RSH-CAM's own states, at 0 and −1, (0/−1) lies 0.27 eV inside the valence band. The energy of so spread a hole depends on the cell. At its one k-point, the perfect crystal's highest filled level lies 0.65 eV below the valence-band top, and the hole gains up to 0.15 eV by exchange with itself.", "The remaining notes are on the crystal's structure and ground state.", "At its size, the gap in r²SCAN+rVV10 is typically 20 to 40% too narrow, by our tests, and can be under half the real one."]}, "run_times": {"this_property": ["Our DFT code, r²SCAN DFPT permittivity and Born charges with their ground state (8 atoms, 256 k-points, 256-point k-mesh for the density and further k-points of its own for the field's response): 20 s on 16 vCPUs (AMD EPYC).", "Our DFT code, RPA@r²SCAN dielectric matrix at one q-point with its ground state (8 atoms, 4 k-points, 796 empty bands, 150 eV screening cutoff): 10 s on 16 vCPUs (AMD EPYC).", "Our DFT code, DD-RSH-CAM single point (8 atoms, 5×5×5 k-mesh): 31 s on 16 vCPUs (AMD EPYC).", "Our DFT code, DD-RSH-CAM's screened stand-in single point with band energies (8 atoms, 5×5×5 k-mesh, bands at 1 k-point): 34 s on 16 vCPUs (AMD EPYC).", "Our DFT code, r²SCAN single point, 2 runs (8 atoms): 5 s (54 k-points) and 7 s (256 k-points) on 4 vCPUs (AMD EPYC).", "Our DFT code, r²SCAN single point with band energies, 3 runs (8 atoms): from 5 s (128 k-points, bands at 2 k-points) to 11 s (128 k-points, bands at 48 k-points) on 4 vCPUs (AMD EPYC), summing to 21 s.", "Our DFT code, HSE06 single point with band energies (8 atoms, 5×5×5 k-mesh, bands at 1 k-point): 36 s on 16 vCPUs (AMD EPYC).", "Our DFT code, r²SCAN DFPT Γ-point phonons, permittivity and Born charges with their ground state (8 atoms, 256 k-points, 256-point k-mesh for the density and further k-points of its own for the field's response): 33 s on 16 vCPUs (AMD EPYC).", "pydefect, finite-size charge corrections, 6 runs: 2 to 3 s each on 4 vCPUs (AMD EPYC), summing to 14 s.", "Its runs, timed or not, include those on the perfect crystal, and the semilocal search for the defect's structures."]}}